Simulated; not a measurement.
{"fragment": "cyclo[CCCHCHCH]", "formula": "C5H3", "face": "CoSi₂(110)", "about": "Part of a network of reactions for the thermal atomic layer deposition of CoSi2 on itself. The slab was cut from the crystal at rev-vdW-DF2's lattice (a = 5.349 Å), and is 7.6 Å thick, with its lowest 60% of atoms held and Co and Si outermost. In rev-vdW-DF2 its surface energy is 16% above that of the lowest face that was tried, (111), at chemical potentials midway between those of the film's equilibria with its two neighbouring solids. In rev-vdW-DF2's tests of this slab with Cl, CO and an adatom, a finer k-mesh than the energies' moved an energy of adsorption by up to 0.03 eV (1.8%), a wider cell (where the site was the same) by 0.02 eV (1.3%), and more held layers by 0.03 eV (1.8%), where the percentages are of those energies' mean size.", "method": "Plane-wave PAW DFT. rev-vdW-DF2 made the structures and vibrations, from starts that learned potentials proposed, and r²SCAN+rVV10, optB88-vdW and RPBE are single points on those structures. optB88-vdW is close kin to rev-vdW-DF2, so their agreement shows little, and RPBE has no dispersion, so it binds large fragments too weakly. A star marks what is adsorbed. Each fragment is alone in its cell on a clean face, where a film that grows is crowded and rough. Energies are electronic, with no zero-point energy unless they say so. The slab is Co30Si60, with its lowest 54 atoms held, in a cell of 1.21 nm² by 25 Å, with a dipole correction. Its k-mesh is 2×2 shifted for structures and 3×3 shifted for energies, which are extrapolated from a Gaussian smearing of 0.2 eV. Each energy had a search for lower electronic states. rev-vdW-DF2's also tested for a magnet, and the other methods have spin only where it found one. Free molecules and solids were relaxed in rev-vdW-DF2 too, in cells and meshes of their own, and each method has one cutoff for them and the slab. Atoms count as bonded within 1.22 times the sum of their covalent radii plus 0.1 Å, and hollows of different stacking aren't told apart. Wavenumbers are with the slab held still, so by the reduced mass the stretch of a bond to one of its atoms is too low, by up to about half where that atom is much the lighter.", "search": "The learned potential PET-MAD relaxed 112 starts, which were made by docking it at random sites. It then tried 96 changes to the lowest. Another learned potential relaxed 144 more starts. DFT relaxed 3 of the proposed structures.", "known_errors": ["Against 9 binding energies of H, O and small molecules on Ru, Rh and Ir, derived from measurements, the mean absolute error was 0.33 eV (29% of the mean size) in rev-vdW-DF2, 0.49 (43%) in r²SCAN+rVV10, 0.33 (29%) in optB88-vdW and 0.29 (25%) in RPBE. In rev-vdW-DF2, all of them were too strong. RPBE's error is mostly that of NH₃ and two alkanes, which it binds too weakly or not at all. In rev-vdW-DF2, 7 differences between them of over 0.2 eV (0.61 on average) were 25% off, and 100% had the right sign. So rev-vdW-DF2 missed our pass mark (0.2 eV and 25%, with differences under 50% off and 85% right in sign). Trends between faces are barely tested. No measured case had a halogen, a precursor or a large ligand, or was on Mo or a compound.", "A random 75 early fragments were searched again, about three times as hard and from another seed. In rev-vdW-DF2 that found a state over 0.1 eV lower (3% of a mean formation energy) in 6 of them, by at most 0.8 eV. The larger ones among them had had about 50 to 65 starts on PET-MAD, where later ones have 112."], "first_starts_that_became_something_else_on_PET-MAD": {"cyclo[C(C)CHCHCH]*": 1}, "formation_energy_eV": {"reaction": "5 CH4(g) → cyclo[CCCHCHCH]* + 8.5 H2(g)", "rev-vdW-DF2": 5.42, "r²SCAN+rVV10": 6.07, "optB88-vdW": 5.32, "RPBE": 6.99, "range": "1.67 eV, 28% of their mean size (0.75 eV without RPBE)", "signs": "agree"}, "in_rev-vdW-DF2": {"bonded": "C to 1 Co and 1 Si (×2); C to 1 Co (×3)", "bonds_to_the_slab_Å": {"C1–Si(s)": [1.87], "C1–Co(s)": [2.09], "C2–Si(s)": [1.87], "C2–Co(s)": [2.09], "C3–Co(s)": [2.11], "C5–Co(s)": [2.11], "C7–Co(s)": [2.11]}, "own_bonds_Å": {"C1–C2": 1.45, "C2–C3": 1.43, "C3–H4": 1.09, "C3–C5": 1.43, "C5–H6": 1.09, "C1–C7": 1.43, "C5–C7": 1.43, "C7–H8": 1.09}, "bader_charge_e": -1.57, "bader_charges_e": {"C1": -0.75, "C2": -0.75, "C3": -0.1, "H4": 0.07, "C5": -0.1, "H6": 0.07, "C7": -0.1, "H8": 0.07}, "work_function_eV": {"clean": 5.09, "with_it": 4.6}, "d_band_centre_of_the_bonded_atoms_when_clean_eV": -1.17, "largest_move_of_a_slab_atom_Å": 0.76, "wavenumbers_cm-1": "181 241 283 332 348 375 558 615 827 833 854 889 894 1009 1038 1131 1166 1232 1318 1356 1368 3115 3125 3134", "poses_and_their_eV_above_it_on_the_structures_mesh": [["C to 1 Co and 1 Si (×2); C to 1 Co (×3)", 0.0], ["C to 2 Si; C to 1 Co and 1 Si", 0.46], ["C to 1 Co and 1 Si (×2)", 0.68]], "structure_Å": "C1 0.00 0.00 1.24; C2 1.36 0.48 1.24; C3 2.16 -0.47 1.95; H4 3.23 -0.40 2.14; C5 1.30 -1.53 2.38; H6 1.61 -2.42 2.93; C7 -0.03 -1.24 1.94; H8 -0.91 -1.86 2.12; Co(s) 1.26 -1.37 0.28; Si(s) -1.26 0.92 0.20; Si(s) 1.75 1.98 0.20"}, "notes_on_the_results": {"doubts": ["It moves an atom of the slab by 0.76 Å, so it doesn't simply lie on the face as that was cut."]}, "run_times": ["a search for a fragment's poses with the learned potential PET-MAD (98 atoms): 985 s on 16 vCPUs (Intel Xeon).", "relaxations with a learned potential, and not DFT (98 atoms): 19 s on one shared H100.", "rev-vdW-DF2 relaxation of a slab, 4 runs (90 to 98 atoms): 25 to 194 s each on 16 vCPUs (AMD EPYC, Intel Xeon).", "rev-vdW-DF2 single point on a slab, with a search for lower electronic states, 3 runs (90 to 98 atoms): 59 to 470 s each on 16 vCPUs (AMD EPYC, Intel Xeon).", "r²SCAN+rVV10 single point on a slab, with a search for lower electronic states, 2 runs (90 to 98 atoms): 132 to 160 s each on 16 vCPUs (AMD EPYC).", "optB88-vdW single point on a slab, with a search for lower electronic states, 2 runs (90 to 98 atoms): 52 to 154 s each on 16 vCPUs (AMD EPYC, Intel Xeon).", "RPBE single point on a slab, with a search for lower electronic states, 2 runs (90 to 98 atoms): 38 to 39 s each on 16 vCPUs (AMD EPYC).", "rev-vdW-DF2 force constants of an adsorbate by finite differences in the DFT code, 2 runs (98 atoms): 338 to 676 s each on 16 vCPUs (AMD EPYC, Intel Xeon)."]}